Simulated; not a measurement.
{"formula": "In2Zr3Te6", "space_group": "C2/m", "property": "plasma frequency and Fermi velocity", "method": {"name": "r²SCAN+rVV10", "program": "The DFT code and BoltzTraP2 26.3.1", "known_error": "In our tests on 28 metals, its plasma frequencies missed the measured ones by 13% in the median and were mostly too high, most of all in the magnets Fe and FeSn, at 1.7 and 2.6 times the measured."}, "notes": ["BoltzTraP2 interpolated the bands from 462 irreducible k-points. The sums over the Fermi surface are at 300 K, without spin–orbit coupling. The plasma frequency is Drude's, unscreened. All electrons are taken to have one mean free path λ, which isn't calculated. Correlations that make electrons heavier are left out."], "values": {"plasma_frequency_eV": 2.61, "rms_fermi_velocity_1e5_m_per_s": 4.21, "resistivity_times_mean_free_path_1e-16_ohm_m2": 30.9, "lowest_plasma_frequency_eV": 1.05, "highest_plasma_frequency_eV": 3.11, "resistivity_times_mean_free_path_along_best_axis_1e-16_ohm_m2": 21.7, "resistivity_times_mean_free_path_along_worst_axis_1e-16_ohm_m2": 182}, "structure": {"cell": {"a": 6.933, "b": 12.025, "c": 8.436, "beta": 106}, "sites": [["In", "4g", 0, 0.1657, 0], ["Zr", "2c", 0, 0, 0.5], ["Zr", "4h", 0, 0.331, 0.5], ["Te", "4i", 0.2619, 0, 0.2793], ["Te", "8j", 0.2421, 0.1655, 0.7216]], "relaxed_in": "r²SCAN+rVV10", "starting_structure": "a calculated one from the Alexandria database"}, "ground_state": {"method": "r²SCAN+rVV10", "program": "dft", "energy_above_hull_meV_per_atom": 54, "magnetic_order": "none"}, "notes_on_the_results": {"notes": ["The plasma frequency is 3.11 eV along b, 3.10 along a and 1.05 normal to the ab plane, with a root mean square of 2.61. On their own k-mesh, these sums have 0.45 states per eV and atom at the Fermi level.", "The resistivity times λ is 21.7 × 10⁻¹⁶ Ω m² along b, 22.0 along a and 182 normal to the ab plane, with a harmonic mean of 30.9."]}, "run_times": {"this_property": ["r²SCAN+rVV10 single point with band energies, 5 runs (11 atoms, 180 k-points): from 12 s (bands at 72 k-points) to 26 s (bands at 320 k-points) on 16 vCPUs (AMD EPYC), summing to 1.7 min.", "BoltzTraP2, band interpolation and Boltzmann transport, 3 runs (11 atoms, 4 bands): from 2 s (185 irreducible k-points) to 3 s (462 irreducible k-points) on 4 vCPUs (Intel Xeon), summing to 8 s.", "Together these used 28 vCPU-minutes."]}}